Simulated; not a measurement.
{"material": "amorphous SiO₂/largely crystalline HfO₂ with an oxide layer of 50% Hg and 50% Zr", "family": "dipole layers between amorphous silica and largely crystalline hafnia", "design": {"dopant": "Zr", "codopant": "Hg", "share": 50}, "added_cations_1e14_per_cm2": {"Hg": 3.63, "Zr": 3.63}, "method": "Learned potentials made this structure. NEP89 quenched the two films, and PET-MAD relaxed them, and then, with every mass set to 25 u, melted the middle of the stack at 5000 K, held it at 3200 K for 4.5 ps, cooled it to 1400 K in 9 ps and then to 100 K, and relaxed it. r²SCAN at 500 eV (PAW, Γ point, dipole correction) then relaxed it for up to 12 steps, towards 0.12 eV/Å. Atoms tagged 0 stayed where the potentials put them, and those tagged 2 moved as one body. The undoped stacks' and crystalline oxides' values were calculated beforehand in the DFT code, with the same PAW files. A threshold shift is the vacuum step of a blank, which is the same stack with a layer of HfO₂, less this stack's.", "check_against_measurements": "This method missed its check: for six elements, differences between mean shifts were 0.32 V off, where 0.25 was allowed and predicting no change gives 0.44. That supports a large change's direction, and not its size. The other quantities are unchecked. No measured shift was compared for Hg. No measured shift was compared for Zr.", "limits": "There is no silicon channel, gate metal or fixed charge, and the layer was put at the interface by hand. The potentials have no explicit long-range electrostatics. PET-MAD's energies favour large dipoles more than r²SCAN's do, so it probably exaggerates differences between layers. The slab's free faces can set its gap. The melt's height is fixed by an assumed volume for each oxide, which the added thickness mostly repeats.", "note": "This is one small glass. Its step scatters from glass to glass by 0.6 to 1.2 V, depending on the layer, so only the mean of many is a prediction. A state's shares are as the DFT code divides it among the atoms, and another division would give other shares.", "zero_of_the_shifts": "The blank only adds HfO₂ to HfO₂, which should shift nothing, yet its vacuum step lies 0.26 ± 0.05 V from that of the stack with no layer, for an unknown cause. So the zero of these shifts is unsure by about that much, and those from the blank were mostly more negative than the measured ones.", "r2SCAN": {"vacuum_step_hafnia_less_silica_eV": -0.639, "slab_gap_eV": 2.148, "highest_filled_state_shares": {"O": 0.92, "Si": 0.0, "Hf": 0.03, "Zr": 0.03, "Hg": 0.03}, "lowest_empty_state_shares": {"O": 0.48, "Si": 0.03, "Hf": 0.02, "Zr": 0.01, "Hg": 0.46}, "threshold_shift_V": -0.65, "largest_force_left_eV_per_angstrom": 2.034, "dopants": {"Hg": {"effective_coordination_number": 2.43, "oxygen_bond_angstrom": 2.089, "share_of_its_oxygens_on_Si": 0.22, "share_of_its_oxygens_on_Hf": 0.78}, "Zr": {"effective_coordination_number": 5.54, "oxygen_bond_angstrom": 2.092, "share_of_its_oxygens_on_Si": 0.24, "share_of_its_oxygens_on_Hf": 0.67}}, "Si_O_Si_bridges": 43, "oxygens_on_one_Si": 10, "O_O_bonds": 0}, "structure_from_the_learned_potentials": {"cell_angstrom": [10.5, 10.5, 29.0], "elements": "O O O Si O Si Si Si Si O O O Si O O Si O O Si O Si O O Si O Si O Si O Si O O O O O Si O O Si O Si O O O O O O Si O O O O O O O Si O Si Si Si Si O Si O O O O O Si O O O O Hf O Hf Hf O O O O O O O O O Hf Hf O O O Hf O Hf O O O O Hf O Hf O O O Hf O Hf Hf O O O O Hf Hf Hf O Hf Hf O Hf O O O Hf Hf Hf O O O Hf O Hf O O O O O O O O Hf O O O O Zr O O O Hg Hg Zr O O O Zr O Hg O O O O Zr Hg", "tags": "10100111100101111100001100001000111111010101001000010001111010110101010022122122122221112121112222212211211121221221111211112212122111212111122211111111111111111111", "positions_angstrom": [[3.222, 5.347, 9.851], [8.64, 5.703, 7.502], [1.867, 9.75, 9.121], [5.654, 4.928, 6.692], [6.681, 10.021, 8.802], [5.344, 0.387, 8.689], [0.3, 9.837, 13.068], [0.051, 4.774, 13.916], [1.817, 4.94, 9.216], [6.353, 4.644, 8.139], [8.553, 8.902, 7.384], [0.974, 0.243, 11.909], [1.719, 0.686, 8.483], [7.839, 1.206, 12.184], [7.668, 6.695, 12.026], [8.301, 10.272, 11.565], [4.315, 9.631, 8.415], [9.327, 9.49, 12.507], [2.967, 1.622, 5.914], [2.766, 3.223, 5.603], [8.082, 9.222, 8.881], [2.188, 3.916, 7.972], [7.71, 7.812, 9.641], [1.244, 1.652, 11.235], [8.873, 7.211, 5.355], [7.969, 4.474, 8.349], [9.904, 9.843, 5.343], [2.728, 4.519, 6.557], [9.746, 4.778, 12.393], [0.227, 0.651, 5.884], [0.451, 7.987, 6.725], [4.494, 1.259, 5.421], [5.273, 1.787, 12.491], [8.881, 10.16, 9.996], [8.669, 4.286, 9.876], [3.087, 8.718, 8.977], [1.369, 1.72, 9.627], [5.376, 7.559, 11.134], [8.563, 2.838, 5.961], [10.342, 2.485, 11.474], [8.208, 5.837, 5.931], [4.79, 1.157, 10.001], [2.876, 1.287, 7.508], [6.624, 1.661, 14.698], [8.455, 3.114, 7.575], [5.592, 3.574, 5.827], [9.237, 5.187, 14.774], [9.53, 8.482, 6.171], [0.432, 0.506, 7.5], [6.58, 5.996, 5.884], [1.726, 0.815, 5.222], [1.223, 5.877, 14.01], [4.114, 5.325, 6.818], [0.811, 6.047, 8.511], [7.326, 1.817, 5.546], [6.97, 7.796, 11.112], [4.109, 10.003, 11.902], [4.213, 1.076, 11.526], [4.076, 8.384, 11.713], [1.43, 6.865, 7.259], [6.755, 2.037, 13.112], [1.761, 5.754, 6.108], [9.918, 3.986, 10.959], [0.846, 4.406, 10.366], [8.563, 4.352, 5.276], [3.733, 7.703, 13.122], [5.712, 1.647, 7.66], [3.101, 8.092, 10.455], [5.797, 2.002, 6.089], [6.988, 9.334, 11.65], [2.737, 7.598, 7.889], [9.898, 2.016, 5.58], [8.211, 3.046, 21.965], [9.685, 10.045, 23.349], [7.148, 3.259, 17.942], [9.686, 3.045, 23.349], [1.847, 8.295, 22.246], [6.585, 8.27, 20.102], [0.48, 4.793, 23.717], [2.96, 6.545, 21.962], [3.578, 2.432, 14.842], [5.681, 6.547, 21.768], [8.539, 1.296, 23.778], [3.288, 4.795, 23.776], [8.209, 6.548, 21.965], [10.002, 3.926, 17.878], [2.818, 5.013, 18.327], [2.984, 1.021, 18.565], [0.48, 8.296, 23.72], [6.89, 6.573, 18.146], [5.68, 10.046, 21.768], [2.747, 8.194, 17.696], [1.651, 4.891, 20.056], [0.261, 6.675, 19.669], [0.434, 3.044, 21.761], [5.729, 1.295, 23.725], [2.963, 3.046, 21.961], [8.54, 8.298, 23.778], [4.434, 3.044, 23.352], [4.389, 1.35, 19.99], [7.098, 1.297, 22.253], [3.287, 1.296, 23.775], [6.827, 9.82, 18.02], [2.817, 1.946, 11.684], [7.099, 4.796, 22.252], [4.844, 1.841, 17.632], [5.611, 6.33, 19.636], [0.091, 10.105, 19.678], [0.431, 10.044, 21.762], [9.564, 4.896, 20.105], [0.432, 6.546, 21.763], [8.541, 4.798, 23.777], [8.098, 8.338, 18.456], [7.096, 8.297, 22.255], [1.85, 4.794, 22.246], [1.639, 1.234, 20.146], [2.24, 7.48, 14.496], [4.886, 1.242, 15.702], [4.01, 9.652, 18.56], [4.431, 10.045, 23.352], [9.38, 8.443, 20.014], [3.558, 7.332, 16.089], [6.891, 4.723, 20.105], [0.484, 10.288, 16.4], [1.848, 1.296, 22.245], [9.685, 6.546, 23.349], [0.035, 1.747, 16.511], [5.729, 4.795, 23.722], [1.516, 9.989, 18.248], [4.432, 6.544, 23.352], [5.684, 3.045, 21.767], [5.695, 10.169, 19.593], [9.538, 9.646, 17.674], [3.921, 6.846, 18.773], [3.287, 8.295, 23.774], [1.506, 8.272, 20.146], [0.48, 1.296, 23.717], [6.915, 1.265, 20.128], [4.79, 9.865, 15.359], [9.713, 1.397, 19.478], [5.762, 2.82, 19.427], [2.959, 10.046, 21.962], [8.208, 10.046, 21.965], [5.728, 8.295, 23.727], [2.478, 0.88, 16.473], [7.674, 5.42, 13.54], [7.07, 3.616, 12.993], [4.532, 4.47, 19.252], [2.86, 4.528, 16.376], [3.722, 5.053, 11.816], [5.664, 8.084, 15.116], [1.825, 2.788, 15.936], [1.419, 8.542, 16.036], [9.383, 6.716, 18.129], [0.1, 0.06, 14.477], [8.384, 4.956, 18.485], [1.189, 8.542, 13.229], [3.955, 4.689, 14.337], [2.056, 2.96, 18.223], [1.521, 6.584, 18.052], [0.739, 3.385, 14.324], [6.394, 6.248, 14.741], [0.3, 3.08, 19.547], [8.571, 2.086, 16.99]]}, "structure_after_r2SCAN": {"cell_angstrom": [10.5, 10.5, 29.0], "elements": "O O O Si O Si Si Si Si O O O Si O O Si O O Si O Si O O Si O Si O Si O Si O O O O O Si O O Si O Si O O O O O O Si O O O O O O O Si O Si Si Si Si O Si O O O O O Si O O O O Hf O Hf Hf O O O O O O O O O Hf Hf O O O Hf O Hf O O O O Hf O Hf O O O Hf O Hf Hf O O O O Hf Hf Hf O Hf Hf O Hf O O O Hf Hf Hf O O O Hf O Hf O O O O O O O O Hf O O O O Zr O O O Hg Hg Zr O O O Zr O Hg O O O O Zr Hg", "tags": "10100111100101111100001100001000111111010101001000010001111010110101010022122122122221112121112222212211211121221221111211112212122111212111122211111111111111111111", "positions_angstrom": [[3.11, 5.227, 9.992], [8.64, 5.703, 7.502], [1.916, 9.76, 9.123], [5.654, 4.928, 6.692], [6.681, 10.021, 8.802], [5.336, 0.371, 8.66], [0.433, 9.722, 12.935], [0.088, 4.722, 13.782], [1.741, 4.888, 9.193], [6.353, 4.644, 8.139], [8.553, 8.902, 7.384], [1.025, 0.014, 11.65], [1.719, 0.686, 8.483], [7.89, 1.193, 12.145], [7.755, 6.741, 12.029], [8.358, 10.245, 11.572], [4.34, 9.6, 8.341], [9.386, 9.459, 12.521], [2.967, 1.622, 5.914], [2.766, 3.223, 5.603], [8.082, 9.222, 8.881], [2.188, 3.916, 7.972], [7.719, 7.804, 9.63], [1.26, 1.52, 11.204], [8.873, 7.211, 5.355], [7.969, 4.474, 8.349], [9.904, 9.843, 5.343], [2.728, 4.519, 6.557], [9.725, 4.654, 12.321], [0.227, 0.651, 5.884], [0.451, 7.987, 6.725], [4.494, 1.259, 5.421], [5.3, 1.704, 12.453], [8.899, 10.137, 9.997], [8.599, 4.197, 9.884], [3.118, 8.719, 8.951], [1.424, 1.745, 9.618], [5.427, 7.526, 11.13], [8.563, 2.838, 5.961], [10.352, 2.349, 11.457], [8.208, 5.837, 5.931], [4.725, 1.064, 9.995], [2.876, 1.287, 7.508], [6.686, 1.872, 14.605], [8.455, 3.114, 7.575], [5.592, 3.574, 5.827], [9.395, 5.449, 14.622], [9.53, 8.482, 6.171], [0.432, 0.506, 7.5], [6.58, 5.996, 5.884], [1.726, 0.815, 5.222], [1.414, 5.691, 13.631], [4.114, 5.325, 6.818], [0.811, 6.047, 8.511], [7.326, 1.817, 5.546], [7.001, 7.809, 11.097], [4.111, 9.897, 11.94], [4.209, 0.977, 11.536], [4.097, 8.286, 11.69], [1.43, 6.865, 7.259], [6.794, 2.054, 13.007], [1.761, 5.754, 6.108], [9.852, 3.817, 10.904], [0.731, 4.312, 10.283], [8.563, 4.352, 5.276], [3.72, 7.47, 13.04], [5.712, 1.647, 7.66], [3.14, 8.048, 10.416], [5.797, 2.002, 6.089], [7.034, 9.324, 11.671], [2.737, 7.598, 7.889], [9.898, 2.016, 5.58], [8.452, 3.094, 21.678], [9.926, 10.093, 23.062], [7.382, 3.306, 17.68], [9.927, 3.093, 23.062], [2.088, 8.343, 21.959], [6.826, 8.311, 19.797], [0.721, 4.841, 23.43], [3.201, 6.593, 21.675], [3.839, 2.946, 14.674], [5.922, 6.595, 21.481], [8.78, 1.344, 23.491], [3.529, 4.843, 23.489], [8.45, 6.596, 21.679], [10.251, 3.941, 17.566], [2.987, 5.108, 18.083], [3.237, 1.126, 18.319], [0.721, 8.344, 23.433], [7.065, 6.606, 17.819], [5.921, 10.093, 21.482], [2.857, 8.297, 17.694], [1.875, 4.918, 19.784], [0.412, 6.723, 19.412], [0.675, 3.092, 21.474], [5.969, 1.343, 23.438], [3.203, 3.093, 21.674], [8.781, 8.345, 23.491], [4.675, 3.092, 23.065], [4.609, 1.429, 19.724], [7.338, 1.344, 21.966], [3.528, 1.344, 23.488], [7.054, 9.877, 17.736], [2.798, 1.821, 11.754], [7.34, 4.844, 21.965], [5.112, 1.887, 17.37], [5.826, 6.364, 19.35], [0.323, 10.18, 19.426], [0.672, 10.092, 21.476], [9.789, 4.91, 19.806], [0.673, 6.594, 21.476], [8.782, 4.846, 23.49], [8.277, 8.353, 18.199], [7.336, 8.345, 21.968], [2.09, 4.842, 21.959], [1.857, 1.296, 19.854], [2.293, 7.343, 14.572], [4.917, 1.285, 15.514], [4.224, 9.747, 18.306], [4.672, 10.093, 23.066], [9.629, 8.485, 19.718], [3.734, 7.457, 15.973], [7.112, 4.778, 19.817], [0.649, 10.303, 16.153], [2.089, 1.344, 21.959], [9.926, 6.594, 23.062], [0.297, 1.72, 16.463], [5.97, 4.843, 23.435], [1.74, 10.153, 17.926], [4.673, 6.592, 23.065], [5.924, 3.092, 21.481], [5.931, 10.239, 19.333], [9.711, 9.689, 17.389], [4.067, 6.93, 18.634], [3.528, 8.343, 23.487], [1.771, 8.363, 19.759], [0.72, 1.344, 23.43], [7.146, 1.316, 19.82], [5.204, 9.946, 15.041], [9.905, 1.445, 19.248], [6.005, 2.907, 19.198], [3.2, 10.094, 21.675], [8.449, 10.094, 21.678], [5.968, 8.343, 23.44], [2.87, 1.069, 16.085], [7.799, 5.363, 13.386], [7.112, 3.634, 12.744], [4.795, 4.541, 18.809], [2.652, 4.827, 16.09], [2.639, 5.333, 12.016], [5.768, 8.031, 15.004], [1.888, 2.936, 15.835], [1.5, 8.499, 15.946], [9.562, 6.746, 17.845], [0.409, 0.161, 14.226], [8.613, 4.963, 18.188], [1.247, 8.381, 13.215], [4.781, 4.641, 14.6], [2.321, 3.037, 17.964], [1.661, 6.632, 17.834], [0.667, 3.333, 14.237], [6.232, 6.021, 14.526], [0.529, 3.135, 19.286], [8.737, 1.811, 17.081]]}, "run_times": ["melt and quench of 2 cells with the learned potential PET-MAD, 64 runs (164 atoms): 2,432 to 6,068 s each on 4 vCPUs (AMD EPYC, Intel Xeon).", "r²SCAN relaxation, 117 runs (164 atoms): 139 to 2,108 s each on 16 vCPUs (AMD EPYC, Intel Xeon).", "HSE06 single point, 2 runs (164 atoms): 415 to 482 s each on 16 vCPUs (AMD EPYC)."]}